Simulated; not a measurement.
{"formula": "Zr2S", "space_group": "P6_3/mmc", "property": "band gap", "method": {"name": "HSE06, without phonons or spin–orbit coupling", "program": "dft", "known_error": "In our tests HSE06 closed several narrow gaps, of up to 0.3 eV, and an optical one of 0.75 eV. A zero can also be false where the real crystal has a lower symmetry."}, "notes": ["The calculation keeps the crystal's symmetry, so it could miss a gap that needs orbitals or charges to order, or atoms to pair."], "caution": "The crystal's structure or ground state is in some doubt; see the notes after the results.", "structure": {"cell": {"a": 3.446, "c": 11.927}, "sites": [["Zr", "4f", "1/3", "2/3", 0.1029], ["S", "2b", 0, 0, 0.25]], "relaxed_in": "r²SCAN", "starting_structure": "a calculated one from the Alexandria database"}, "values": {"band_gap_eV": 0.0}, "ground_state": {"method": "r²SCAN", "program": "dft", "energy_above_hull_meV_per_atom": 21, "band_gap_eV": 0.0, "magnetic_order": "none"}, "notes_on_the_results": {"notes": ["The remaining notes are on the crystal's structure and ground state.", "The crystal lies 21 meV per atom above another structure of this formula, one from the Materials Project in space group Pnnm."]}, "run_times": {"this_property": ["HSE06 single point with band energies (6 atoms, 192 k-points, bands at 2 k-points): 46 s on 16 vCPUs (AMD EPYC)."]}}